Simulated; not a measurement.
{"formula": "Y2Ir2Zn15", "space_group": "R-3m", "property": "optical response and colour of a metal", "method": {"name": "r²SCAN", "program": "dft", "known_error": "In our tests on 21 metals, its reflectance near 633 nm missed the measured one by 4 percentage points in the median, but by 19 to 28 in copper, TiN and AuAl₂, and in an earlier test by 38 in VN."}, "notes": ["The spectrum is that of independent particles, without local fields or spin–orbit coupling. The free electrons' damping isn't calculated, but taken as 0.1 eV. The transitions between bands are smeared by 0.1 eV, and their lifetimes, which would smooth peaks and dips, are left out.", "A reflectance is a flat surface's at normal incidence, and the colour is that of its mirror reflection in daylight. They and ε are means over polarisations. The film is free-standing and has that mean ε, and the sunlight is AM1.5G. The sphere is far smaller than the wavelength, and a value for a range is a mean over photon energy.", "The lowest plasmon is taken as the first energy at which ε₁ rises through zero with an ε₂ under 2, or under 5 if that zero is sharp. The strongest peak of energy loss can lie far higher. Over 8 eV ε₁ often grazes zero, so the plasmon can be many eV wide, and another zero could have counted. Its energy hasn't been tested against measurement."], "structure": {"cell": {"a": 8.879, "c": 12.865}, "sites": [["Y", "6c", 0, 0, 0.3327], ["Ir", "6c", 0, 0, 0.1094], ["Zn", "9d", 0.5, 0, 0.5], ["Zn", "18f", 0.2827, 0, 0], ["Zn", "18h", 0.1656, 0.8344, 0.4836]], "relaxed_in": "r²SCAN", "starting_structure": "a calculated one from the Alexandria database"}, "values": {"unscreened_plasma_energy_of_free_electrons_eV": 3.33, "least_unscreened_plasma_energy_over_polarisations_eV": 3.15, "polarisation_of_plasmon_and_onset": "along c", "lowest_plasmon_eV": 14.14, "interband_onset_eV": null, "reflectance_percent": {"450 nm": 55, "550 nm": 61, "633 nm": 65, "650 nm": 66}, "permittivity_at_633_nm": {"ε1": -10, "ε2": 18}, "interband_ε2": {"0.5 eV": 137, "0.75 eV": 101, "1 eV": 59, "1.25 eV": 42, "1.5 eV": 27, "2 eV": 17, "3 eV": 11, "5 eV": 7.7}, "plasmonic_quality_−ε1/ε2_at_633_nm": 0.58, "colour_CIELAB": {"L*": 82, "a*": 2, "b*": 6, "C*": 6}, "sunlight_absorbed_by_an_opaque_piece_percent": 32, "daylight_through_a_10_nm_film_percent": 27, "width_of_hyperbolic_range_eV": 0.0, "absorption_of_a_small_sphere_in_water_um2_per_um3": {"400 to 700 nm": 18, "700 to 1350 nm": 3.4}, "mean_interband_ε2_from_800_to_2500_nm": 68}, "ground_state": {"method": "r²SCAN", "program": "dft", "energy_above_hull_meV_per_atom": 41, "magnetic_order": "none"}, "notes_on_the_results": {"notes": ["The free electrons' plasma energy is 3.33 eV (3.1 across c and 3.7 along c). The plasmon is given for light polarised along c, where the crystal conducts best. With the transitions between bands, the lowest plasmon lies at 14.14 eV, where that polarisation's ε₁ rises through zero and ε₂, with the free electrons' part, is 0.83.", "For light polarised along c, the ε₂ of the transitions between bands is already over 1 at 0.3 eV, the lowest energy that is looked at, so no onset is given. A clear window, in which it stays under 1 just above the plasmon, is looked for only where the plasmon lies under 5 eV.", "At 633 nm, depending on the polarisation, it reflects 62% across c and 72% along c, a contrast of 9 points by the unrounded values.", "The absorption of a small sphere of it in water has no strong, clear peak between 0.5 and 5 eV, but rises to 68 μm² per μm³ by 5 eV. The sphere's plasmon needs ε₁ near −3.5 and a small ε₂."]}, "run_times": {"this_property": ["r²SCAN single point with independent-particle optics (19 atoms, 200 k-points, 230 bands, k·p interpolation between the k-points): 2.2 min on 4 vCPUs (Intel Xeon)."]}}